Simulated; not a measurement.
{"formula": "Hf5FeRh4", "space_group": "P4/mmm", "property": "magnetic moments under pressure", "method": {"name": "r²SCAN, from cells of slightly less and more volume with the shape and atoms relaxed, at 0 K", "program": "dft", "known_error": "In our tests of r²SCAN on three strongly magnetic metals, the net moment's fall with pressure was within 12% of the measured one in two of them, but three times too small in YFe₂, and in 29 crystals whose d ln m/d ln V was 1 or more, another meta-GGA found no magnetic order in half, and typically differed by a factor of two in the rest."}, "notes": ["The values leave out spin–orbit coupling.", "The remaining notes are on the crystal's structure and ground state.", "r²SCAN puts the magnetic metals Cr, Fe and Co too low in energy beside many of their compounds, so one that has been made can seem unstable, most of all where that element is among its competing phases.", "r²SCAN can give a metal moments that are too large, or that the real one lacks, and can choose the wrong order."], "caution": "The crystal's structure or ground state is in some doubt; see the notes after the results.", "structure": {"cell": {"a": 3.248, "c": 16.084}, "sites": [["Hf", "1a", 0, 0, 0], ["Hf", "2g", 0, 0, 0.2016], ["Hf", "2g", 0, 0, 0.4047], ["Fe", "1d", 0.5, 0.5, 0.5], ["Rh", "2h", 0.5, 0.5, 0.1001], ["Rh", "2h", 0.5, 0.5, 0.2984]], "relaxed_in": "r²SCAN", "starting_structure": "a calculated one from the Alexandria database"}, "values": {"log_moment_slope_with_log_volume": 2.49, "hydrostatic_bulk_modulus_GPa": 173}, "ground_state": {"method": "r²SCAN", "program": "dft", "energy_above_hull_meV_per_atom": 49, "magnetic_order": "antiferromagnetic"}, "notes_on_the_results": {"notes": ["With 2% less and more volume (steps of 0.02 in ln V), and the shape and atoms relaxed, in the same magnetic order, the pressure changes by +3.64 and −3.30 GPa, which is a bulk modulus of 173 GPa. Each 1% of volume changes a by 0.36% and c by 0.28%.", "The integral of the spin density's size, which is 0.31 μB per atom, changes by −4.81% when squeezed and by +5.13% when stretched, so d ln m/d ln V is 2.49.", "The remaining notes are on the crystal's structure and ground state.", "Against the structure on which the magnetic orders were first compared, the lowest one's relaxation strains the crystal by up to 3.2% and shifts atoms by up to 0.07 Å."]}, "run_times": {"this_property": ["r²SCAN relaxation in a fixed cell, 5 runs (20 atoms, 242 k-points, spin-polarised): from 42 s (2 steps) to 4.7 min (4 steps) on 16 vCPUs, summing to 11 min."]}}